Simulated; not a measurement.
{"series": "Sn on Mo's site in different crystals", "what_changes": "the host, in order of its band gap", "about": "These values are gathered from the members' own records, and the series may have further members that aren't given here. A pair of members is compared in the methods that have both. The methods disagree on it if two put it in opposite orders, each by more than any stated margin, and it's otherwise too close to tell if one is within that margin. Signs are counted likewise. A percentage is null where the mean size is within the margin. Agreement between methods doesn't show that they're right.", "quantities": [{"quantity": "the donor level, at which it stops being positive, in eV below the conduction-band bottom", "methods_and_checks": ["Each member is one guest atom in a supercell at one k-point, corrected for the cell's size, and usually by a larger cell in r²SCAN, which in narrow gaps has four. With VASP its structures were searched for in PBEsol and relaxed in r²SCAN, with rVV10 where that is named. The hybrids HSE06 and DD-RSH-CAM, in our DFT code, start mainly from those and from each other's, and r²SCAN's levels are set against HSE06's band edges, so the three aren't independent. Spin–orbit coupling is left out. Where an element has several sites, members may be on different ones. A value that isn't settled is left out, and the members' own records have further doubts. On 104 measured levels r²SCAN was 14% of the gap off on average, which passed our mark. It missed on 3d metals on a site and in Ge. On 105 measured levels HSE06 was 13% of the gap off on average, which passed our mark. It missed on 3d metals on a site, on interstitials and in Ge. On 98 measured levels DD-RSH-CAM was 16% of the gap off on average, which passed our mark. It missed on 3d metals on a site, on interstitials, in Ge, on single acceptors, on interstitial hydrogen and on 3d metals. The tests of the method as it's run here weren't blind: the calculation, and our rules for which values count, were refined after results on those cases had been seen, though nothing was fitted to them. In earlier blind tests against measurement, all three passed our mark on hydrogen and missed it on single donors, and r²SCAN passed it on 3d metals and missed it on single acceptors. A level in the gap is never negative, so the tally of signs says nothing here."], "members": [{"member": "MoTe2 (P6_3/mmc)", "note": "It isn't settled in DD-RSH-CAM.", "r²SCAN+rVV10": 0.84, "HSE06": 0.98}, {"member": "MoSe2 (P6_3/mmc)", "r²SCAN+rVV10": 1.21, "HSE06": 1.31, "DD-RSH-CAM": 1.27}, {"member": "MoS2 (P6_3/mmc)", "note": "None was found in HSE06 and DD-RSH-CAM.", "r²SCAN+rVV10": 1.44}, {"member": "MoS2 (R3m)", "note": "None was found in HSE06 and DD-RSH-CAM. None is counted, though there may be one, in r²SCAN+rVV10."}], "agreement": {"margin": 0.05, "all methods": {"on_each_member's_sign": {"agree": 2, "disagree": 0}, "on_each_pair's_order": {"agree": 1, "disagree": 0}}, "HSE06 against r²SCAN+rVV10": {"on_each_member's_sign": {"agree": 2, "disagree": 0}, "on_each_pair's_order": {"agree": 1, "disagree": 0}, "mean_difference": 0.12, "mean_absolute_difference_as_percent_of_the_mean_size": 11.7, "mean_absolute_difference_in_changes_between_members_as_percent_of_their_mean_size": 10.8}}}, {"quantity": "the acceptor level, at which it turns negative, in eV above the valence-band top", "methods_and_checks": ["Each member is one guest atom in a supercell at one k-point, corrected for the cell's size, and usually by a larger cell in r²SCAN, which in narrow gaps has four. With VASP its structures were searched for in PBEsol and relaxed in r²SCAN, with rVV10 where that is named. The hybrids HSE06 and DD-RSH-CAM, in our DFT code, start mainly from those and from each other's, and r²SCAN's levels are set against HSE06's band edges, so the three aren't independent. Spin–orbit coupling is left out. Where an element has several sites, members may be on different ones. A value that isn't settled is left out, and the members' own records have further doubts. On 104 measured levels r²SCAN was 14% of the gap off on average, which passed our mark. It missed on 3d metals on a site and in Ge. On 105 measured levels HSE06 was 13% of the gap off on average, which passed our mark. It missed on 3d metals on a site, on interstitials and in Ge. On 98 measured levels DD-RSH-CAM was 16% of the gap off on average, which passed our mark. It missed on 3d metals on a site, on interstitials, in Ge, on single acceptors, on interstitial hydrogen and on 3d metals. The tests of the method as it's run here weren't blind: the calculation, and our rules for which values count, were refined after results on those cases had been seen, though nothing was fitted to them. In earlier blind tests against measurement, all three passed our mark on hydrogen and missed it on single donors, and r²SCAN passed it on 3d metals and missed it on single acceptors. A level in the gap is never negative, so the tally of signs says nothing here."], "members": [{"member": "MoTe2 (P6_3/mmc)", "note": "It isn't settled in DD-RSH-CAM.", "r²SCAN+rVV10": 0.56, "HSE06": 0.4}, {"member": "MoSe2 (P6_3/mmc)", "r²SCAN+rVV10": 0.52, "HSE06": 0.45, "DD-RSH-CAM": 0.45}, {"member": "MoS2 (P6_3/mmc)", "r²SCAN+rVV10": 0.39, "HSE06": 0.25, "DD-RSH-CAM": 0.28}, {"member": "MoS2 (R3m)", "note": "It isn't settled in r²SCAN+rVV10.", "HSE06": 0.18, "DD-RSH-CAM": 0.21}], "agreement": {"margin": 0.05, "all methods": {"on_each_member's_sign": {"agree": 4, "disagree": 0}, "on_each_pair's_order": {"agree": 4, "disagree": 0, "too_close_to_tell": 1}}, "r²SCAN+rVV10 against HSE06": {"on_each_member's_sign": {"agree": 3, "disagree": 0}, "on_each_pair's_order": {"agree": 2, "disagree": 0, "too_close_to_tell": 1}, "mean_difference": 0.123, "mean_absolute_difference_as_percent_of_the_mean_size": 33.6, "mean_absolute_difference_in_changes_between_members_as_percent_of_their_mean_size": 45.0}, "DD-RSH-CAM against HSE06": {"on_each_member's_sign": {"agree": 3, "disagree": 0}, "on_each_pair's_order": {"agree": 3, "disagree": 0}, "mean_difference": 0.02, "mean_absolute_difference_as_percent_of_the_mean_size": 6.8, "mean_absolute_difference_in_changes_between_members_as_percent_of_their_mean_size": 11.1}}}, {"quantity": "formation energy from the elements at 0 K, with the Fermi level in mid-gap, in eV", "methods_and_checks": ["The guest comes from its element at 0 K, and any atom that it replaces returns to its own, so no compound limits their chemical potentials. The Fermi level is in the middle of HSE06's gap, and each method has its own lowest charge there. The elements have r²SCAN's structures and magnetic orders in each method, but for weak moments and moves worth under 0.05 eV, and any change that r²SCAN found in a larger supercell is added in each. Unless it's noted otherwise, the r²SCAN and rev-vdW-DF2 values are VASP's, shifted by our DFT code's difference from it on single points in r²SCAN. The HSE06 value comes from the same code and supercells as its levels, with no dispersion forces. The rev-vdW-DF2 value comes from single points in VASP on r²SCAN's structures and spins, at each charge within 0.5 eV of the lowest in r²SCAN. HSE06's and rev-vdW-DF2's formation energies haven't been checked against measurements."], "members": [{"member": "MoTe2 (P6_3/mmc)", "note": "HSE06's value rests on elemental Mo, and a hybrid is poorly suited to a metal with partly filled d bands.", "r²SCAN+rVV10": 2.97, "HSE06": 2.87, "rev-vdW-DF2": 2.77}, {"member": "MoSe2 (P6_3/mmc)", "note": "HSE06's value rests on elemental Mo, and a hybrid is poorly suited to a metal with partly filled d bands.", "r²SCAN+rVV10": 4.1, "HSE06": 4.2, "rev-vdW-DF2": 4.01}, {"member": "MoS2 (P6_3/mmc)", "note": "The charge in mid-gap is −1 in r²SCAN+rVV10, −2 in HSE06, −1 in rev-vdW-DF2. HSE06's value rests on elemental Mo, and a hybrid is poorly suited to a metal with partly filled d bands.", "r²SCAN+rVV10": 4.88, "HSE06": 5.01, "rev-vdW-DF2": 4.78}, {"member": "MoS2 (R3m)", "note": "The charge in mid-gap is −1 in r²SCAN+rVV10, −2 in HSE06, −2 in rev-vdW-DF2. HSE06's value rests on elemental Mo, and a hybrid is poorly suited to a metal with partly filled d bands.", "r²SCAN+rVV10": 4.89, "HSE06": 4.93, "rev-vdW-DF2": 4.79}], "agreement": {"margin": 0.1, "all methods": {"on_each_member's_sign": {"agree": 4, "disagree": 0}, "on_each_pair's_order": {"agree": 5, "disagree": 0, "too_close_to_tell": 1}}, "HSE06 against r²SCAN+rVV10": {"on_each_member's_sign": {"agree": 4, "disagree": 0}, "on_each_pair's_order": {"agree": 5, "disagree": 0, "too_close_to_tell": 1}, "mean_difference": 0.0425, "mean_absolute_difference_as_percent_of_the_mean_size": 2.2, "mean_absolute_difference_in_changes_between_members_as_percent_of_their_mean_size": 11.5}, "rev-vdW-DF2 against r²SCAN+rVV10": {"on_each_member's_sign": {"agree": 4, "disagree": 0}, "on_each_pair's_order": {"agree": 5, "disagree": 0, "too_close_to_tell": 1}, "mean_difference": -0.122, "mean_absolute_difference_as_percent_of_the_mean_size": 2.9, "mean_absolute_difference_in_changes_between_members_as_percent_of_their_mean_size": 5.0}}}]}